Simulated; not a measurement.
{"material": "amorphous SiO₂/largely crystalline HfO₂ with an oxide layer of 50% C and 50% Sr", "family": "dipole layers between amorphous silica and largely crystalline hafnia", "design": {"dopant": "C", "codopant": "Sr", "share": 50}, "added_cations_1e14_per_cm2": {"C": 3.63, "Sr": 3.63}, "method": "Learned potentials made this structure. NEP89 quenched the two films, and PET-MAD relaxed them, and then, with every mass set to 25 u, melted the middle of the stack at 5000 K, held it at 3200 K for 4.5 ps, cooled it to 1400 K in 9 ps and then to 100 K, and relaxed it. r²SCAN at 500 eV (PAW, Γ point, dipole correction) then relaxed it for up to 12 steps, towards 0.12 eV/Å. Atoms tagged 0 stayed where the potentials put them, and those tagged 2 moved as one body. The undoped stacks' and crystalline oxides' values were calculated beforehand in the DFT code, with the same PAW files. A threshold shift is the vacuum step of a blank, which is the same stack with a layer of HfO₂, less this stack's. In trials with C alone, no chain of bonds joined the silica to the hafnia in 12 of 16 cells. The shift of such a cell is that of two separate faces with the oxide between them, and not of a bonded gate stack. About half of the carbon was free CO₂.", "check_against_measurements": "This method missed its check: for six elements, differences between mean shifts were 0.32 V off, where 0.25 was allowed and predicting no change gives 0.44. That supports a large change's direction, and not its size. The other quantities are unchecked. No measured shift was compared for C. Measured with Sr alone, in other stacks: the most negative of five caps of unknown dose (Kirsch et al., Applied Physics Letters, 2008), whose shifts were 0.25 to 0.6 V in size (Sivasubramani et al., VLSI Symposium 2007).", "limits": "There is no silicon channel, gate metal or fixed charge, and the layer was put at the interface by hand. The potentials have no explicit long-range electrostatics. PET-MAD's energies favour large dipoles more than r²SCAN's do, so it probably exaggerates differences between layers. The slab's free faces can set its gap. The melt's height is fixed by an assumed volume for each oxide, which the added thickness mostly repeats.", "note": "This is one small glass. Its step scatters from glass to glass by 0.6 to 1.2 V, depending on the layer, so only the mean of many is a prediction. A state's shares are as the DFT code divides it among the atoms, and another division would give other shares.", "zero_of_the_shifts": "The blank only adds HfO₂ to HfO₂, which should shift nothing, yet its vacuum step lies 0.26 ± 0.05 V from that of the stack with no layer, for an unknown cause. So the zero of these shifts is unsure by about that much, and those from the blank were mostly more negative than the measured ones.", "threshold_shift_of_all_cells_V": {"mean": -0.908, "standard_error": 0.102, "cells": 125, "mean_from_the_stack_with_no_layer": -0.639}, "r2SCAN": {"vacuum_step_hafnia_less_silica_eV": -0.215, "slab_gap_eV": 4.255, "highest_filled_state_shares": {"Si": 0.0, "O": 0.96, "Hf": 0.04, "Sr": 0.0, "C": 0.0}, "lowest_empty_state_shares": {"Si": 0.0, "O": 0.44, "Hf": 0.52, "Sr": 0.01, "C": 0.02}, "threshold_shift_V": -1.158, "largest_force_left_eV_per_angstrom": 0.545, "dopants": {"C": {"effective_coordination_number": 2.69, "oxygen_bond_angstrom": 1.25, "share_of_its_oxygens_on_Si": 0.09, "share_of_its_oxygens_on_Hf": 0.45}, "Sr": {"effective_coordination_number": 5.0, "oxygen_bond_angstrom": 2.501, "share_of_its_oxygens_on_Si": 0.32, "share_of_its_oxygens_on_Hf": 0.64}}, "Si_O_Si_bridges": 43, "oxygens_on_one_Si": 10, "O_O_bonds": 0}, "structure_from_the_learned_potentials": {"cell_angstrom": [10.5, 10.5, 30.0], "elements": "Si Si Si O Si O Si O O O O Si Si Si Si O O Si O Si Si O O Si O Si O O Si O O Si O Si O Si Si O Si Si Si O O O O O O O O Si O O O O Si O O O O O O O O O O O O O O O O O O Hf Hf O O O O O O O O O Hf O O O O O O O O Hf O O O Hf O Hf O O Hf O Hf Hf Hf O O O Hf O O Hf Hf O O Hf O O Hf Hf O O O Hf Hf O O Hf Hf O Hf O O O O Hf Hf O O Hf O O O Sr O C O O O Sr C O Sr C O O O C O O Sr O", "tags": "10111100011101110101110110100110100001000111000001010100100100000101011121111211211122212221211122121122112222222211222211212111121121211212122111111111111111111111", "positions_angstrom": [[3.03, 7.184, 11.344], [4.583, 10.281, 6.344], [5.659, 6.039, 11.314], [3.03, 0.548, 12.731], [0.577, 5.452, 17.103], [8.33, 3.914, 10.307], [7.96, 3.932, 8.729], [3.571, 0.845, 5.586], [2.392, 4.998, 7.848], [0.365, 4.281, 11.08], [6.078, 6.84, 9.953], [7.641, 5.058, 13.642], [2.43, 1.911, 6.103], [4.388, 1.382, 13.118], [4.423, 3.257, 10.597], [3.115, 0.622, 10.094], [4.439, 0.126, 7.947], [1.811, 4.501, 11.785], [9.932, 1.533, 7.602], [9.347, 4.79, 11.2], [9.806, 10.308, 11.068], [4.468, 6.884, 12.026], [4.771, 2.489, 9.124], [2.412, 10.394, 11.361], [5.331, 4.558, 10.773], [3.667, 1.329, 8.748], [3.215, 6.623, 9.837], [2.744, 3.464, 5.674], [8.448, 7.494, 6.9], [9.034, 10.206, 12.427], [4.353, 2.176, 14.519], [3.612, 7.319, 6.631], [1.965, 6.144, 12.015], [7.721, 10.218, 6.162], [0.664, 5.128, 5.982], [2.115, 6.365, 8.679], [6.062, 6.389, 8.369], [8.981, 4.692, 12.766], [2.249, 4.91, 6.223], [8.604, 1.15, 8.456], [9.87, 1.815, 5.998], [1.946, 3.847, 13.238], [0.858, 0.279, 11.264], [9.104, 6.365, 10.702], [9.361, 3.34, 5.661], [0.924, 1.578, 5.533], [7.606, 2.42, 8.271], [9.434, 7.773, 8.178], [8.337, 8.736, 5.86], [9.899, 7.377, 9.66], [4.711, 6.505, 7.509], [4.78, 2.287, 11.84], [7.852, 10.403, 7.775], [9.976, 8.728, 10.522], [9.651, 4.77, 6.404], [9.295, 4.494, 7.977], [0.717, 6.503, 9.411], [6.132, 10.405, 5.817], [3.072, 6.178, 5.574], [7.065, 3.722, 14.342], [4.128, 8.732, 6.044], [7.008, 7.414, 7.594], [8.808, 6.131, 6.07], [6.715, 4.896, 8.359], [2.352, 7.602, 7.64], [10.324, 6.873, 17.394], [8.712, 0.802, 5.419], [2.626, 8.759, 11.405], [2.51, 1.845, 7.73], [9.08, 0.736, 9.937], [6.774, 5.876, 12.481], [2.879, 3.791, 10.754], [8.591, 1.63, 24.508], [5.768, 8.191, 19.537], [5.702, 1.669, 19.108], [5.8, 9.981, 15.197], [6.58, 1.574, 16.985], [8.56, 3.381, 22.553], [1.865, 5.548, 16.112], [7.436, 8.011, 16.974], [0.906, 8.616, 24.581], [4.844, 3.455, 17.826], [2.079, 9.785, 19.766], [3.611, 5.282, 19.175], [4.715, 5.119, 23.038], [8.594, 8.623, 24.517], [8.558, 10.37, 22.561], [1.042, 4.58, 18.443], [5.835, 3.372, 22.741], [3.345, 1.623, 24.52], [8.563, 6.881, 22.552], [3.538, 1.362, 18.66], [0.59, 6.875, 22.752], [6.323, 4.892, 18.773], [8.938, 10.42, 16.091], [6.555, 3.303, 19.787], [3.346, 8.614, 24.508], [7.304, 6.872, 24.134], [1.747, 2.595, 19.977], [9.97, 5.127, 23.039], [9.889, 5.233, 20.86], [0.226, 1.355, 14.392], [7.299, 3.376, 24.134], [3.311, 6.852, 22.56], [8.528, 6.788, 20.448], [2.81, 3.319, 18.337], [9.971, 8.622, 23.051], [3.305, 10.376, 22.563], [3.306, 3.363, 22.554], [3.344, 5.11, 24.514], [9.971, 1.624, 23.046], [0.904, 1.625, 24.576], [0.901, 5.124, 24.572], [7.302, 10.374, 24.142], [6.954, 9.926, 16.868], [4.627, 1.472, 20.894], [0.583, 3.374, 22.755], [2.055, 10.37, 24.151], [6.155, 8.62, 24.565], [0.584, 10.372, 22.768], [10.303, 3.348, 19.978], [8.44, 6.261, 16.715], [6.15, 5.123, 24.563], [2.875, 7.245, 18.353], [8.591, 5.131, 24.504], [8.825, 10.338, 20.399], [2.661, 4.063, 15.078], [2.25, 2.802, 16.545], [6.467, 6.313, 20.285], [2.054, 6.866, 24.144], [2.737, 0.881, 20.558], [7.006, 4.634, 16.837], [4.714, 1.624, 23.044], [9.912, 8.465, 20.894], [6.152, 1.629, 24.567], [9.948, 1.486, 20.912], [4.54, 8.565, 20.907], [4.722, 8.618, 23.041], [5.718, 3.302, 15.857], [5.83, 10.373, 22.757], [5.447, 9.738, 18.191], [2.055, 3.37, 24.142], [5.836, 6.868, 22.743], [9.869, 4.719, 16.285], [6.501, 8.747, 13.483], [8.642, 7.965, 12.864], [0.754, 9.604, 14.213], [0.457, 0.224, 14.28], [7.16, 0.641, 19.918], [0.435, 10.321, 17.105], [8.994, 10.091, 18.238], [2.791, 9.765, 17.531], [3.772, 6.388, 18.531], [9.355, 2.752, 18.522], [9.004, 2.556, 16.268], [5.976, 9.761, 13.918], [4.451, 4.702, 15.333], [4.999, 6.661, 18.144], [5.574, 0.208, 13.095], [9.703, 10.257, 17.157], [7.608, 8.593, 20.057], [8.086, 6.227, 14.669], [1.835, 7.546, 20.581], [8.24, 5.75, 18.706]]}, "structure_after_r2SCAN": {"cell_angstrom": [10.5, 10.5, 30.0], "elements": "Si Si Si O Si O Si O O O O Si Si Si Si O O Si O Si Si O O Si O Si O O Si O O Si O Si O Si Si O Si Si Si O O O O O O O O Si O O O O Si O O O O O O O O O O O O O O O O O O Hf Hf O O O O O O O O O Hf O O O O O O O O Hf O O O Hf O Hf O O Hf O Hf Hf Hf O O O Hf O O Hf Hf O O Hf O O Hf Hf O O O Hf Hf O O Hf Hf O Hf O O O O Hf Hf O O Hf O O O Sr O C O O O Sr C O Sr C O O O C O O Sr O", "tags": "10111100011101110101110110100110100001000111000001010100100100000101011121111211211122212221211122121122112222222211222211212111121121211212122111111111111111111111", "positions_angstrom": [[3.004, 7.157, 11.332], [4.583, 10.281, 6.344], [5.618, 6.052, 11.281], [3.018, 0.486, 12.702], [0.362, 5.46, 16.893], [8.282, 3.919, 10.309], [7.96, 3.932, 8.729], [3.571, 0.845, 5.586], [2.392, 4.998, 7.848], [0.315, 4.294, 10.96], [6.046, 6.861, 9.932], [7.594, 5.091, 13.572], [2.43, 1.911, 6.103], [4.341, 1.373, 13.092], [4.39, 3.261, 10.576], [3.101, 0.596, 10.07], [4.439, 0.126, 7.947], [1.752, 4.463, 11.687], [9.932, 1.533, 7.602], [9.311, 4.805, 11.174], [9.789, 10.332, 11.059], [4.443, 6.892, 12.019], [4.771, 2.489, 9.124], [2.394, 10.363, 11.332], [5.281, 4.571, 10.759], [3.667, 1.329, 8.748], [3.223, 6.596, 9.827], [2.744, 3.464, 5.674], [8.448, 7.494, 6.9], [9.0, 10.266, 12.407], [4.187, 2.223, 14.446], [3.612, 7.319, 6.631], [1.95, 6.093, 11.98], [7.721, 10.218, 6.162], [0.664, 5.128, 5.982], [2.115, 6.365, 8.679], [6.062, 6.389, 8.369], [8.972, 4.718, 12.746], [2.249, 4.91, 6.223], [8.604, 1.15, 8.456], [9.87, 1.815, 5.998], [1.805, 3.746, 13.104], [0.846, 0.268, 11.24], [9.082, 6.374, 10.667], [9.361, 3.34, 5.661], [0.924, 1.578, 5.533], [7.606, 2.42, 8.271], [9.434, 7.773, 8.178], [8.337, 8.736, 5.86], [9.894, 7.396, 9.663], [4.711, 6.505, 7.509], [4.722, 2.284, 11.811], [7.852, 10.403, 7.775], [9.928, 8.751, 10.515], [9.651, 4.77, 6.404], [9.295, 4.494, 7.977], [0.73, 6.549, 9.422], [6.132, 10.405, 5.817], [3.072, 6.178, 5.574], [6.973, 3.755, 14.224], [4.128, 8.732, 6.044], [7.008, 7.414, 7.594], [8.808, 6.131, 6.07], [6.715, 4.896, 8.359], [2.352, 7.602, 7.64], [10.172, 6.913, 17.18], [8.712, 0.802, 5.419], [2.57, 8.723, 11.364], [2.51, 1.845, 7.73], [9.078, 0.765, 9.932], [6.78, 5.906, 12.382], [2.838, 3.779, 10.666], [8.286, 1.61, 24.291], [5.443, 8.132, 19.358], [5.447, 1.782, 18.888], [5.819, 10.114, 15.255], [6.294, 1.704, 16.818], [8.255, 3.361, 22.336], [1.689, 5.494, 15.952], [7.283, 8.097, 17.01], [0.601, 8.596, 24.364], [4.628, 3.56, 17.734], [1.856, 9.834, 19.498], [3.133, 5.359, 19.004], [4.41, 5.098, 22.821], [8.289, 8.602, 24.3], [8.253, 10.349, 22.344], [0.738, 4.561, 18.238], [5.53, 3.352, 22.524], [3.04, 1.603, 24.303], [8.258, 6.86, 22.335], [3.332, 1.437, 18.46], [0.285, 6.854, 22.535], [6.175, 4.897, 18.614], [8.774, 10.53, 16.082], [6.394, 3.301, 19.652], [3.041, 8.593, 24.291], [6.999, 6.851, 23.917], [1.451, 2.571, 19.752], [9.665, 5.106, 22.822], [9.587, 5.22, 20.663], [0.139, 1.344, 14.206], [6.994, 3.356, 23.917], [3.006, 6.832, 22.343], [8.276, 6.823, 20.27], [2.538, 3.374, 18.179], [9.666, 8.601, 22.834], [3.0, 10.355, 22.346], [3.001, 3.342, 22.337], [3.039, 5.089, 24.297], [9.666, 1.604, 22.829], [0.599, 1.604, 24.359], [0.596, 5.104, 24.355], [6.997, 10.353, 23.925], [6.882, 10.057, 17.097], [4.444, 1.421, 20.675], [0.278, 3.354, 22.538], [1.75, 10.35, 23.934], [5.85, 8.599, 24.348], [0.279, 10.351, 22.551], [9.999, 3.334, 19.737], [8.256, 6.37, 16.6], [5.844, 5.102, 24.346], [2.717, 7.371, 18.11], [8.286, 5.11, 24.288], [8.561, 10.286, 20.164], [2.533, 4.023, 14.924], [2.065, 2.798, 16.384], [6.25, 6.288, 20.106], [1.749, 6.846, 23.928], [2.509, 0.89, 20.322], [6.811, 4.744, 16.668], [4.409, 1.603, 22.827], [9.628, 8.48, 20.654], [5.847, 1.609, 24.35], [9.589, 1.472, 20.678], [4.185, 8.5, 20.694], [4.417, 8.597, 22.824], [5.578, 3.385, 15.736], [5.525, 10.353, 22.54], [5.123, 9.624, 18.021], [1.75, 3.35, 23.926], [5.531, 6.848, 22.526], [9.646, 4.766, 16.075], [6.496, 8.826, 13.578], [8.553, 8.028, 12.839], [0.643, 9.578, 14.136], [0.348, 0.203, 14.154], [7.024, 0.539, 19.114], [0.36, 10.509, 16.867], [9.111, 9.881, 18.154], [2.682, 9.842, 17.25], [3.488, 6.405, 18.34], [9.122, 2.734, 18.24], [8.863, 2.579, 15.954], [5.984, 9.852, 14.019], [4.281, 4.749, 15.165], [4.757, 6.51, 18.007], [5.569, 0.271, 13.14], [9.649, 10.303, 17.035], [7.221, 8.644, 20.037], [7.966, 6.304, 14.566], [1.601, 7.592, 20.334], [8.079, 5.76, 18.546]]}, "run_times": ["melt and quench of 2 cells with the learned potential PET-MAD, 64 runs (164 atoms): 3,120 to 6,365 s each on 4 vCPUs (AMD EPYC, Intel Xeon).", "r²SCAN relaxation, 126 runs (164 atoms): 110 to 1,113 s each on 16 vCPUs (AMD EPYC, Intel Xeon).", "HSE06 single point, 4 runs (164 atoms): 417 to 576 s each on 16 vCPUs (AMD EPYC)."]}